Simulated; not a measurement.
{"formula": "Bi2RhS4Cl", "space_group": "C2/m", "property": "electric field gradients and quadrupole couplings", "method": {"name": "r²SCAN+rVV10", "program": "dft", "known_error": "In our tests on 74 crystals, 83 quadrupole couplings of various elements lay typically 10% from the measured ones, and within 25% four times in five, though small ones can be far off."}, "notes": ["The gradients are for atoms at rest. Vzz is the tensor's principal value of largest size. A coupling is the size of eQVzz/h, for the isotope's tabulated quadrupole moment Q (Stone, IAEA, INDC(NDS)-0833, 2021, and for Bi arXiv:2503.19488). A site's number counts its element's sites in the structure's order. The gradients are calculated with harder PAW data than usual, which can change the gradients at elements other than Bi by about a tenth.", "Spin–orbit coupling is left out, which can move the gradients at and beside Bi. In our tests it moved some heavy elements' by next to nothing, and Bi's in Bi₂Se₃ by over half."], "caution": "Some of these results are doubtful; see the notes after them.", "structure": {"cell": {"a": 11.583, "b": 3.766, "c": 8.978, "beta": 115.24}, "sites": [["Bi", "4i", 0.1945, 0, 0.7407], ["Rh", "2a", 0, 0, 0], ["S", "4i", 0.1542, 0, 0.2841], ["S", "4i", 0.3871, 0, 0.0436], ["Cl", "2d", 0, 0.5, 0.5]], "relaxed_in": "r²SCAN+rVV10", "starting_structure": "a calculated one, made by putting other elements into a structure from the Materials Project or the Crystallography Open Database and relaxing it with the learned potential PET-OMat"}, "values": {"sites": {"Bi": {"Vzz_1e21_V_per_m2": -38.7, "asymmetry": 0.97, "isotope": "209Bi", "quadrupole_coupling_size_MHz": 395, "highest_NQR_line_MHz": 60.5}, "Rh": {"Vzz_1e21_V_per_m2": -5.24, "asymmetry": 0.23}, "S1": {"Vzz_1e21_V_per_m2": -4.35, "asymmetry": 0.22, "isotope": "33S", "quadrupole_coupling_size_MHz": 7.3, "highest_NQR_line_MHz": 3.68}, "S2": {"Vzz_1e21_V_per_m2": -3.78, "asymmetry": 0.69, "isotope": "33S", "quadrupole_coupling_size_MHz": 6.34, "highest_NQR_line_MHz": 3.41}, "Cl": {"Vzz_1e21_V_per_m2": -8.11, "asymmetry": 0.67, "isotope": "35Cl", "quadrupole_coupling_size_MHz": 16.0, "highest_NQR_line_MHz": 8.59}}}, "ground_state": {"method": "r²SCAN+rVV10", "program": "dft", "energy_above_hull_meV_per_atom": 36, "magnetic_order": "none"}, "notes_on_the_results": {"notes": ["By Löwdin's projections, Bi's p orbital along the axis of Vzz holds 0.79 electrons, and the two across it 0.68 each on average. These counts move charge from anions to cations, so they compare only between sites with like neighbours, and to about 0.03 electron. In our tests an imbalance of under 0.2 electron followed the gradient poorly.", "Where the asymmetry is near 1, Vzz's sign and axis say little.", "The remaining notes are on the crystal's structure and ground state.", "In our tests on compounds of Rh, Ir, Pd, Pt or Au with oxygen or a halogen, so narrow a gap in r²SCAN+rVV10 was typically 45 to 65% narrower than HSE06's, which may itself be too wide."]}, "run_times": {"this_property": ["r²SCAN+rVV10 single point with electric field gradients (8 atoms, 240 k-points, 800 eV cutoff): 57 s on 4 vCPUs (Intel Xeon).", "r²SCAN+rVV10 single point (8 atoms, 240 k-points): 29 s on 4 vCPUs (Intel Xeon).", "Together these used 5.7 vCPU-minutes."]}}